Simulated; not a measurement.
{"formula": "CuZrNS", "space_group": "R-3m", "property": "lattice thermal conductivity", "of": {"temperature_K": 600}, "method": {"name": "the phonons' Boltzmann equation with three-phonon, four-phonon and isotope scattering, and wave-like tunnelling between branches, on forces from r²SCAN", "program": "The DFT code, phono3py 4.13 and FourPhonon 1.3, with our own scripts for the force constants", "known_error": "In our tests near 300 K, some in PBEsol, crystals that were too anharmonic for this method or had imaginary modes came out at 0.3 to 4 times the measured value."}, "notes": ["The crystal is taken as perfectly ordered, and any mixing of its elements on one kind of site, as in a solid solution, would usually lower the conductivity, and greatly if their masses differ widely.", "Wavevectors q are in the reciprocal axes of the conventional cell.", "The remaining notes are on the crystal's structure and ground state.", "r²SCAN puts Cu's and Ag's filled d levels too high, so such a compound's gap is typically 0.6 to 1.1 eV too narrow, and can close."], "caution": "Some of these results are doubtful; see the notes after them.", "structure": {"cell": {"a": 3.666, "c": 29.365}, "sites": [["Cu", "6c", 0, 0, 0.1913], ["Zr", "6c", 0, 0, 0.3773], ["N", "6c", 0, 0, 0.304], ["S", "6c", 0, 0, 0.1091]], "relaxed_in": "r²SCAN", "starting_structure": "a calculated one from the Alexandria database"}, "values": {"conductivity_W_per_m_K": null}, "ground_state": {"method": "r²SCAN", "program": "dft", "energy_above_hull_meV_per_atom": 43, "magnetic_order": "none"}, "notes_on_the_results": {"notes": ["The conductivity isn't settled, since at 600 K the calculated widths of its phonons are on average 13.9% of their frequencies, and we trust this perturbation theory only up to 8%. Without four-phonon scattering, whose calculated rates are unsure once they are so high, the mean width would be 8.4%. The fitted force constants give no imaginary phonon.", "The solution itself came to 1.58 W/(m K), as a mean over directions. That and the figures below may be far off, and count as no values. In our tests, crystals that were too anharmonic mostly came out at 0.4 to 0.9 times their measured conductivities, but CuI at 4 times. The force constants were fitted to the forces in 108 randomly displaced supercells, with Born charges found by perturbation theory with r²SCAN.", "By direction, the solution came to 1.83 W/(m K) in the plane of a and b, and 1.09 along c.", "The heat capacity is 2.77 MJ/(m³ K). In displacements as large as classical thermal motion's, the cubic forces are 22% of the harmonic ones. The strongest bonds set that figure, which says little of a loosely held atom. Over all the modes, most of which carry little heat, the phonons' widths are on average 13.9% of their frequencies, and would be 8.4% without four-phonon scattering. Four-phonon collisions make 25% of the scattering of those that carry the heat.", "Half of the heat is carried by phonons below 86 cm⁻¹, and nine tenths below 475, in a spectrum that reaches 674 and whose widest gap runs from 329 to 366. Half is carried by free paths of over 3.2 nm, in modes that hold 1.7% of the heat capacity. Half is carried by phonons that are faster than 2.8 km/s, and half by those that live longer than 1.4 ps. These medians follow whichever modes still carry the heat, so more scattering can raise them.", "By frequency, in steps of 100 cm⁻¹ from zero, the shares of the heat are 53, 21, 11, 1, 8 and 5%, with 2% above 600. By branch, counted from the lowest at each wavevector, the first 6 carry 15, 16, 15, 6, 5 and 2%, and the other 18 together 41%.", "These are the 8 modes with the largest shares of the heat on this mesh of 1,521 wavevectors, each with its number of equivalent wavevectors, its frequency, speed and lifetime, and their joint share: branch 1 at q = (1/13, 0, 0), ×6, 23 cm⁻¹, 2.8 km/s, 19 ps, 3.7%; branch 3 at q = (1/13, 0, 0), ×6, 49 cm⁻¹, 5.6 km/s, 3.7 ps, 2.9%; branch 3 at q = (0, 0, 1/3), ×2, 24 cm⁻¹, 6.2 km/s, 23 ps, 2.8%; branch 3 at q = (1/13, 0, 1/3), ×6, 53 cm⁻¹, 5.5 km/s, 3.6 ps, 2.3%; branch 3 at q = (0, 1/13, 1/3), ×6, 56 cm⁻¹, 5.7 km/s, 3.2 ps, 2.1%; branch 1 at q = (1/13, 0, 1/3), ×6, 27 cm⁻¹, 3.0 km/s, 11 ps, 2.1%; branch 2 at q = (1/13, 0, 1/3), ×6, 30 cm⁻¹, 3.2 km/s, 9.3 ps, 2.0%; branch 2 at q = (1/13, 0, 0), ×6, 28 cm⁻¹, 3.5 km/s, 6.4 ps, 1.9%. The modes nearest Γ also stand for the longer waves that the mesh misses, so their shares, and those of the lowest frequencies, depend on the mesh. The four-phonon rates are sampled at random, so the lifetime and share of a mode that is scattered mostly that way can be far off.", "It would be 41% higher without four-phonon scattering, the same with one isotope of each element, and 2% lower by relaxation times, which treat every collision as resisting the flow. Tunnelling between modes gives 19% of it, or 0.31 W/(m K), which is left out of the shares of the heat above. Our own correction for the longest sound waves, which phono3py's mesh samples poorly, gives 7% of the conductivity. In grains of 100 nm, whose walls scatter every phonon, it is 1.45 W/(m K), or 92% as much. That includes 0.31 W/(m K) of tunnelling, which was calculated again with the walls' scattering added to the modes' widths. Of the heat in those grains, tunnelling aside, half is carried below 103 cm⁻¹ and nine tenths below 479, and the lowest three branches carry 41%. With tunnelling, the conductivity within such a grain is 1.69 W/(m K) along a, 1.69 along b and 0.95 along c. Tunnelling isn't calculated again for the mean values without four-phonon scattering and with one isotope of each element, but is held at 0.31 W/(m K).", "By the fitted force constants, the lowest optical mode at Γ is 86 cm⁻¹, moving the atoms mostly perpendicular to c, with 51% of its kinetic energy on Cu and 40% on Zr; and the lowest mode of the waves that double the cell, at q = (0, 0, 3/2), is 49 cm⁻¹, moving the atoms mostly perpendicular to c, with 77% of its kinetic energy on Zr and 10% on N. A mode can be low because its atoms are heavy, so these shares needn't show which atom is held most loosely.", "At 600 K its phonons are strongly damped. Heat then also shifts their frequencies, which is left out, and can change the value by a third or more.", "A separate calculation of its harmonic spectrum, by frozen waves, found no imaginary mode at its own wavevectors."]}, "run_times": {"this_property": ["Drawing of randomly displaced supercells: 1 s on 4 vCPUs (AMD EPYC).", "r²SCAN single point, 88 runs: from 14 s (24 atoms, 20 k-points) to 32 s (32 atoms, 18 k-points) on 4 vCPUs (AMD EPYC), summing to 35 min.", "r²SCAN single point, 24 runs: from 6 s (32 atoms, 20 k-points) to 17 s (40 atoms, 20 k-points) on 16 vCPUs (AMD EPYC), summing to 4.6 min.", "r²SCAN DFPT permittivity and Born charges with their ground state (8 atoms, 242 k-points, further k-points of its own for the field's response): 15 s on 16 vCPUs (AMD EPYC).", "phono3py and FourPhonon, phonon Boltzmann transport with three-phonon scattering and randomly sampled four-phonon processes, after a fit of force constants to given forces (8 atoms, 1,521 three-phonon q-points): 2.5 min on 16 vCPUs (Intel Xeon).", "Together these used 4.3 vCPU-hours."]}}